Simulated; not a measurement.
{"formula": "CaMgSnAs2", "space_group": "Cmc2_1", "property": "band gap", "method": {"name": "HSE06, without phonons or spin–orbit coupling, but for the values that name the coupling", "program": "dft", "known_error": "In our tests on 150 semiconductors to which it gave 1 to 4 eV, HSE06 missed the measured gap by 0.3 eV on average, and was up to about 1 eV too narrow in ionic ones."}, "notes": ["HSE06's band edges were sought on its k-mesh, at points where the ground state's bands lie at or near their edges, and where its own levels pointed to a narrower gap. So a place that symmetry doesn't fix is usually taken from those bands, and is only rough.", "The change that spin–orbit coupling makes to the gap is from HSE06 made self-consistent with it.", "Coordinates of k are in the reciprocal axes of the conventional cell."], "values": {"band_gap_eV": 1.27, "gap_type": "indirect", "valence_top_at": "near k = (0, 0, 0.29)", "conduction_bottom_at": "near k = (0, 0.54, 0.27)", "least_direct_gap_eV": 1.36, "least_direct_gap_at": "Γ", "band_gap_with_spin_orbit_eV": 1.24, "least_direct_gap_with_spin_orbit_eV": 1.34}, "structure": {"cell": {"a": 4.16, "b": 14.553, "c": 8.519}, "sites": [["Ca", "4a", 0, 0.1733, 0], ["Mg", "4a", 0, 0.4027, 0.18], ["Sn", "4a", 0, 0.09, 0.3652], ["As", "4a", 0, 0.2018, 0.6296], ["As", "4a", 0, 0.4749, 0.4593]], "relaxed_in": "r²SCAN+rVV10", "starting_structure": "a calculated one from the Open Quantum Materials Database"}, "ground_state": {"method": "r²SCAN+rVV10", "program": "dft", "energy_above_hull_meV_per_atom": 89, "band_gap_eV": 1.07, "band_gap_with_spin_orbit_eV": 1.05, "magnetic_order": "none"}, "notes_on_the_results": {"notes": ["At their nearest, the two edges' k-points lie 0.24 Å⁻¹ apart."]}, "run_times": {"this_property": ["HSE06 single point with band energies, 2 runs (10 atoms): 17 s (20 k-points, bands at 2 k-points) and 47 s (80 k-points, bands at 3 k-points) on 16 vCPUs (AMD EPYC).", "HSE06+SOC single point with band energies (10 atoms, 20 k-points, bands at 2 k-points): 96 s on 16 vCPUs (AMD EPYC).", "Together these used 43 vCPU-minutes."]}}